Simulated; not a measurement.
{"formula": "Ba7Mg2Au2", "space_group": "Cmmm", "property": "relaxed structure and formation energy", "method": {"name": "r²SCAN", "program": "dft", "known_error": "On alloys and other crystals with few anions or none in our tests, it missed measured formation enthalpies by 0.05 eV per atom and volumes by 1.5% on average. Its competing phases and elements may have used any of our builds. Put on one zero, their energies agreed within 0.13 meV per atom in nine of ten, but about one magnetic run in fifty ended in another state."}, "notes": ["A learned potential took the relaxation's first steps, and DFT finished it. No distortion of lower symmetry was looked for, except any that an order of spins or orbitals brings, so the crystal may be unstable against one.", "The values with spin–orbit coupling rest on a further run, with no atom moved and the spins started along c. All the others leave it out.", "The hull is built from a list of measured and predicted phases of these elements, in the same method. Most of those were relaxed by a learned potential and then loosely by DFT, which in a few left the potential's cell as it was.", "In our tests the cohesive energies of 22 transition metals missed by 0.4 eV per atom on average, and a compound carries its elements' errors in proportion.", "The states at the Fermi level are averaged over about 0.1 eV.", "A label such as Ba1 counts that element's sites, in the structure's order.", "The formation energy is relative to bcc Ba, hcp Mg and fcc Au.", "Our list of phases has no other structure of this formula, so none was compared.", "r²SCAN can give a metal moments that are too large, or that the real one lacks, and can choose the wrong order."], "caution": "Some of these results are doubtful; see the notes after them.", "values": {"formation_energy_eV_per_atom": -0.267, "energy_above_hull_meV_per_atom": 76, "cohesive_energy_eV_per_atom": 2.5, "band_gap_eV": 0.0, "states_at_fermi_level_per_eV_per_atom": 0.94, "unenhanced_sommerfeld_coefficient_mJ_per_K2_per_mol_of_atoms": 2.22, "density_g_per_cm3": 4.51, "volume_Å3_per_atom": 47.03, "magnetic_order": "ferrimagnetic", "kind_of_order_is_decided_in_this_method": true, "net_moment_μB_per_formula_unit": 0.17, "formation_energy_with_spin_orbit_eV_per_atom": -0.271, "band_gap_with_spin_orbit_eV": 0.0, "states_at_fermi_level_with_spin_orbit_per_eV_per_atom": 0.99, "dimensions_of_bonding": 3, "is_polar": false, "nearest_neighbours_Å": {"Mg–Mg": 3.04, "Ba–Au": 3.23}, "neighbours": {"Ba1": "2 Au at 3.80 Å (180° apart), 4 Mg at 4.41 Å and 8 Ba at 4.57 Å", "Ba2": "2 Au at 3.42 Å (108° apart), 2 Mg at 3.87 Å and 6 Ba (1 at 4.02, 4 at 4.05 and 1 at 4.27 Å)", "Ba3": "2 Au at 3.23 Å (98° apart), 2 Mg at 3.95 Å and 6 Ba (3 at 4.05, 1 at 4.24 and 2 at 4.57 Å)", "Mg": "1 Mg at 3.04 Å and 8 Ba (2 at 3.87, 4 at 3.95 and 2 at 4.41 Å)", "Au": "7 Ba (4 at 3.23, 2 at 3.42 and 1 at 3.80 Å)"}, "lowest_mixture_of_other_formulas": [{"formula": "Ba3Au", "space_group": "P6_322", "share_of_atoms": 0.727, "formation_energy_eV_per_atom": -0.436, "structure_is_from": "our own calculations"}, {"formula": "BaMg2", "space_group": "P6_3/mmc", "share_of_atoms": 0.273, "formation_energy_eV_per_atom": -0.097, "structure_is_from": "the Materials Project"}], "energy_above_that_mixture_meV_per_atom": 76}, "structure": {"cell": {"a": 9.508, "b": 13.129, "c": 8.289}, "sites": [["Ba", "2a", 0, 0, 0], ["Ba", "4l", 0, 0.5, 0.2427], ["Ba", "8m", 0.25, 0.25, 0.2557], ["Mg", "4h", 0.1599, 0, 0.5], ["Au", "4i", 0, 0.2895, 0]], "relaxed_in": "r²SCAN", "before_relaxation": {"source": "a calculated one from the Alexandria database", "space_group": "Cmmm", "cell": {"a": 9.478, "b": 13.09, "c": 8.402}, "sites": [["Ba", "2a", 0, 0, 0], ["Ba", "4l", 0, 0.5, 0.2459], ["Ba", "8m", 0.25, 0.25, 0.2587], ["Mg", "4h", 0.1621, 0, 0.5], ["Au", "4i", 0, 0.2905, 0]]}}, "notes_on_the_results": {"notes": ["In its magnetic order, a distortion shifts atoms by up to 0.02 Å, which is averaged out in the structure that is given."]}, "run_times": {"relaxation_and_ground_state": ["The learned potential PET-MAD, first guess at the structure, which DFT may not use (11 atoms): 11 s on 4 vCPUs (Intel Xeon).", "r²SCAN single point, 4 runs (11 atoms): from 19 s (72 k-points, light settings) to 2.4 min (72 k-points, spin-polarised, light settings) on 4 vCPUs (Intel Xeon), summing to 5.0 min.", "r²SCAN single point, 8 runs (spin-polarised, light settings): from 26 s (11 atoms, 96 k-points) to 2.3 min (22 atoms, 45 k-points) on 16 vCPUs, summing to 9.0 min.", "r²SCAN relaxation, 7 runs: from 11 s (11 atoms, 72 k-points, 5 steps) to 6.4 min (22 atoms, 48 k-points, spin-polarised, 3 steps) on 16 vCPUs, summing to 15 min.", "r²SCAN single point with band energies (22 atoms, 90 k-points, bands at 89 k-points, spin-polarised): 3.6 min on 16 vCPUs (AMD EPYC).", "r²SCAN single point with density of states (22 atoms, 24 k-points, 192-point k-mesh for the density of states, spin-polarised): 4.1 min on 16 vCPUs (Intel Xeon).", "r²SCAN+SOC single point with density of states (22 atoms, 24 k-points, 192-point k-mesh for the density of states): 15 min on 16 vCPUs (Intel Xeon).", "Together these used 13 vCPU-hours."]}}